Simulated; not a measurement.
{"formula": "MgV2O4", "space_group": "C2/c", "property": "dielectric response", "method": {"name": "r²SCAN+U (U = 1 eV on V) finite displacements for the vibrations and the Born charges, by forces and Berry phases, and HSE06 perturbation theory for the electronic permittivity, at 0 K, in its magnetic order and averaged over that order's domains", "program": "dft", "known_error": "In our tests of this method on magnetic insulators in which HSE06 gave a value, most of them with a U, the electronic permittivity was typically 5% from the measured one (12 crystals, whose mean errors reached 10%), and the static one typically 7% (15, many measured at room temperature, whose mean errors reached 21%)."}, "notes": ["Perturbation theory here doesn't take r²SCAN with spin, so the electronic permittivity is HSE06's, on the same structure.", "The indices and the reflectance, at normal incidence, hold well below the gap and above the vibrations, and the polarisability is by Clausius and Mossotti's relation. A single permittivity is a mean over directions, and the single index and the reflectance follow from the mean electronic permittivity. The principal indices are listed lowest first, and the birefringence is their spread.", "Tensors have x along a and y in the plane of a and b, and a Born tensor is that of the atom at its site's listed position, with a row for each direction of the field. An element's sites are numbered in the structure's order.", "The listed frequencies are harmonic, at Γ and transverse, with each degenerate set given once. Stability away from Γ wasn't calculated.", "The remaining notes are on the crystal's structure and ground state.", "In our tests on oxides, the gap in r²SCAN with a U missed measured ones by 0.5 eV on average, and was about as often too wide as too narrow.", "r²SCAN+U can choose the wrong magnetic order, or give one to a crystal that really has none.", "With a U, an order of the d orbitals can distort a crystal far more than it really does."], "caution": "Some of these results are doubtful; see the notes after them.", "structure": {"cell": {"a": 8.364, "b": 8.391, "c": 5.933, "beta": 134.43}, "sites": [["Mg", "4c", 0.25, 0.25, 0], ["V", "4a", 0, 0, 0], ["V", "4e", 0, 0.3701, 0.25], ["O", "8f", 0.0021, 0.2375, 0.5124], ["O", "8f", 0.2363, 0.0027, 0.9899]], "relaxed_in": "r²SCAN+U (U = 1 eV on V)", "starting_structure": "a calculated one from the Alexandria database"}, "values": {"static_permittivity": 13.2, "electronic_permittivity": 4.5, "ionic_permittivity": 8.68, "refractive_index": 2.12, "principal_refractive_indices": [2.059, 2.14, 2.165], "birefringence": 0.106, "reflectance_below_the_gap": 0.129, "electronic_polarisability_Å3_per_formula_unit": 9.56, "static_permittivity_tensor": [[13.6, 0, 0.2], [0, 14.7, 0], [0.2, 0, 11.3]], "electronic_permittivity_tensor": [[4.57, 0, 0.04], [0, 4.69, 0], [0.04, 0, 4.24]], "born_charges_e": [{"site": "Mg", "mean": 2.21, "tensor": [[2.17, 0.11, -0.2], [0.23, 2.22, 0.21], [-0.24, 0.03, 2.22]]}, {"site": "V1", "mean": 3.55, "tensor": [[3.82, -0.55, -0.22], [-0.61, 3.93, 0.42], [-0.03, 0.59, 2.9]]}, {"site": "V2", "mean": 3.69, "tensor": [[3.67, 0, 0.37], [0, 3.82, 0], [0.32, 0, 3.57]]}, {"site": "O1", "mean": -2.3, "tensor": [[-1.99, -0.58, 0.34], [-0.35, -3.0, 0.34], [0.38, 0.55, -1.91]]}, {"site": "O2", "mean": -2.42, "tensor": [[-2.84, 0.45, -0.32], [0.7, -1.98, 0.51], [-0.4, 0.39, -2.43]]}], "infrared_active_frequencies_cm-1": [188, 189, 199, 204, 212, 223, 298, 313, 394, 396, 405, 406, 415, 416, 422, 444, 465, 475, 489, 495, 542, 545, 550, 654], "permittivity_that_each_adds": [0.16, 0.6, 0.03, 0.06, 0.26, 0.72, 0.01, 0.01, 0.16, 0.05, 0.85, 1.46, 0.93, 0.08, 0.92, 0.06, 0.02, 0.08, 0.01, 0.43, 0.68, 0.41, 0.67, 0.02], "other_optical_frequencies_cm-1": [211, 220, 228, 317, 318, 339, 352, 368, 458, 486, 487, 552, 569, 599, 684], "highest_polar_longitudinal_frequency_cm-1": 765}, "ground_state": {"method": "r²SCAN+U", "program": "dft", "energy_above_hull_meV_per_atom": 64, "magnetic_order": "antiferromagnetic"}, "notes_on_the_results": {"notes": ["Of the 8.68 that the ions add to the mean permittivity, 1.46 comes from the vibration at 406 cm⁻¹ (kinetic energy 53% O, 31% Mg and 16% V), 0.93 from that at 415 cm⁻¹ (47% Mg and 43% O) and 0.92 from that at 422 cm⁻¹ (54% O, 34% V and 12% Mg). The lowest vibration that adds 0.1 or more is at 188 cm⁻¹ (68% V, 18% O and 14% Mg), and adds 0.16. The polar vibrations' mean frequency, weighted by what each adds and taken over inverse squares, is 331 cm⁻¹.", "The lowest optical vibration's kinetic energy is 68% V, 18% O and 14% Mg, and the highest one's 100% O.", "Where the gap without exact exchange is narrow or closed, as it is here, HSE06's electronic permittivity can be far off.", "The structure's symmetry forbids piezoelectricity.", "For comparison, the crystal was relaxed again and calculated wholly in PBEsol, with a U of 2.4 eV on V. Its volume there is 0.4% smaller. Its gap on the k-mesh is then 1.17 eV. That gives a mean electronic permittivity of 6.14 and a static one of 15.7, with the lowest vibration at 173 cm⁻¹. That relaxation, and any run in PBEsol with phonons or Berry phases, count in this record's times, but not in its values.", "The remaining notes are on the crystal's structure and ground state.", "The crystal's structure is within 0.1 Å of space group Imma.", "The crystal's relaxation began in space group Imma with 14 atoms in the primitive cell, and didn't keep that symmetry.", "The crystal lies 64 meV per atom above another structure of this formula, one from the Materials Project in space group I4_1/a."]}, "run_times": {"this_property": ["r²SCAN+U finite-difference Γ-point phonons with their ground state (28 atoms, 96 k-points, spin-polarised): 65 min on 16 vCPUs (Intel Xeon).", "r²SCAN+U single point with Berry-phase polarisation, 43 runs (28 atoms, 196 k-points, spin-polarised): 1.7 to 5.1 min each on 16 vCPUs, summing to 2.1 h.", "HSE06 single point (28 atoms, 32 k-points, spin-polarised): 30 min on 16 vCPUs (Intel Xeon).", "HSE06 DFPT permittivity and Born charges with their ground state (28 atoms, 32 k-points, further k-points of its own for the field's response, spin-polarised): 20 min on 32 vCPUs (Intel Xeon).", "PBEsol+U single point, 3 runs (28 atoms, spin-polarised): from 9 s (32 k-points) to 60 s (140 k-points) on 16 vCPUs (Intel Xeon), summing to 82 s.", "PBEsol+U search for the lowest filling of the orbitals (28 atoms, 12 k-points, spin-polarised, light settings): 1.8 min on 4 vCPUs (Intel Xeon).", "PBEsol+U relaxation (28 atoms, 32 k-points, spin-polarised, 5 steps): 17 s on 16 vCPUs (AMD EPYC).", "PBEsol+U single point with band energies, 3 runs (28 atoms, 140 k-points, spin-polarised): from 27 s (bands at 30 k-points) to 77 s (bands at 145 k-points) on 16 vCPUs (Intel Xeon), summing to 2.3 min.", "PBEsol+U DFPT Γ-point phonons, permittivity and Born charges with their ground state (28 atoms, 96 k-points, further k-points of its own for the field's response, spin-polarised): 7.7 min on 16 vCPUs (Intel Xeon).", "Together these used 73 vCPU-hours."]}}